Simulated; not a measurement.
{"formula": "Na6Ge2S7", "space_group": "C2/c", "property": "Seebeck coefficient against doping and temperature", "of": {"carriers": "electrons"}, "method": {"name": "Boltzmann equation at a constant relaxation time, on r²SCAN's bands with spin–orbit coupling", "program": "The DFT code and BoltzTraP2 26.3.1", "known_error": "In our only tests with gaps over 1 eV in r²SCAN, on three oxides and TiCoSb, whose gaps reach 2.2 eV, it fell short of all 14 measured coefficients, typically by a third. Our checks add no k-points between the lines that a note describes, so a value can occasionally be off by several times what they show, above all where many bands cross near an edge, as in a supercell."}, "notes": ["Each mass is that of one parabolic band with as many electrons and the same conductivity or Seebeck coefficient. The Seebeck mass is null where no such band was found.", "The values without an axis are for grains of all orientations side by side. In so low a symmetry the axes are the conductivity's principal ones, which are found anew at each doping and temperature.", "While one sign of carrier conducts, the coefficient depends on how the relaxation time changes with energy, and not on its length. The second set of values has scattering in proportion to the density of states, which in doped crystals missed measurements by more, nearly always falling short, and sometimes had the wrong sign.", "The highest power factor is sought among the dopings of 10¹⁷ to 10²¹ per cm³ that give the coefficient the carriers' own sign, and leave the Fermi level within 0.5 eV of the gap.", "Doping only moves the Fermi level in the static crystal's bands, which is crude at 10²¹ per cm³. Phonon drag and polarons are left out, and whether the crystal can be so doped or so heated isn't calculated.", "The remaining notes are on the crystal's structure and ground state.", "The gap in r²SCAN is typically 20 to 30% too narrow, by our tests."], "structure": {"cell": {"a": 9.084, "b": 10.458, "c": 15.064, "beta": 105}, "sites": [["Na", "4a", 0, 0, 0], ["Na", "4e", 0, 0.078, 0.25], ["Na", "8f", 0.1156, 0.3541, 0.5743], ["Na", "8f", 0.2287, 0.222, 0.8616], ["Ge", "8f", 0.1569, 0.4183, 0.3612], ["S", "4e", 0, 0.5379, 0.25], ["S", "8f", 0.0519, 0.2423, 0.3947], ["S", "8f", 0.1318, 0.1248, 0.679], ["S", "8f", 0.1969, 0.4372, 0.9727]], "relaxed_in": "r²SCAN", "starting_structure": "a measured one from the Crystallography Open Database"}, "values": {"net_doping_per_cm3": [1e+18, 1e+19, 1e+20, 1e+21], "seebeck_coefficient_microvolt_per_K": {"300 K": [-391, -202, -63, 8], "600 K": [-486, -291, -118, -14], "900 K": [-556, -360, -176, -45]}, "seebeck_coefficient_with_scattering_by_density_of_states_microvolt_per_K": {"300 K": [-338, -152, -18, 112], "600 K": [-425, -230, -56, 91], "900 K": [-493, -296, -109, 54]}, "seebeck_coefficient_by_axis_microvolt_per_K": {"best conducting": {"300 K": [-392, -203, -65, 0], "600 K": [-488, -293, -123, -17], "900 K": [-559, -363, -179, -46]}, "second": {"300 K": [-391, -202, -61, 12], "600 K": [-485, -290, -117, -12], "900 K": [-554, -358, -173, -39]}, "third": {"300 K": [-391, -202, -61, 17], "600 K": [-484, -289, -115, -11], "900 K": [-555, -358, -174, -49]}}, "conductivity_over_relaxation_time_1e18_per_ohm_m_s": {"300 K": [0.056, 0.55, 4.2, 7.9], "600 K": [0.043, 0.42, 3.2, 7.7], "900 K": [0.026, 0.25, 2.0, 6.7]}, "conductivity_over_relaxation_time_by_axis_1e18_per_ohm_m_s": {"best conducting": {"300 K": [0.059, 0.57, 4.5, 9.7], "600 K": [0.045, 0.44, 3.4, 9.0], "900 K": [0.027, 0.27, 2.2, 7.7]}, "second": {"300 K": [0.057, 0.55, 4.3, 7.7], "600 K": [0.043, 0.42, 3.2, 7.5], "900 K": [0.026, 0.25, 2.0, 6.6]}, "third": {"300 K": [0.053, 0.52, 4.0, 6.3], "600 K": [0.04, 0.39, 3.0, 6.5], "900 K": [0.024, 0.23, 1.9, 6.0]}}, "fermi_level_above_the_conduction_band_bottom_eV": {"300 K": [-0.05, 0.02, 0.14, 0.34], "600 K": [-0.17, -0.05, 0.11, 0.31], "900 K": [-0.34, -0.16, 0.04, 0.27]}, "conductivity_mass_in_electron_masses": {"300 K": [0.5, 0.52, 0.66, 3.6], "600 K": [0.66, 0.67, 0.88, 3.7], "900 K": [1.1, 1.1, 1.4, 4.2]}, "seebeck_mass_in_electron_masses": {"300 K": [0.45, 0.45, 0.46, null], "600 K": [0.47, 0.47, 0.48, 0.23], "900 K": [0.54, 0.54, 0.56, 0.5]}, "highest_power_factor_over_relaxation_time_1e10_W_per_m_K2_s": {"300 K": 2.4, "600 K": 5.0, "900 K": 6.3}, "doping_at_that_power_factor_per_cm3": {"300 K": 2e+19, "600 K": 5e+19, "900 K": 9e+19}, "seebeck_coefficient_at_that_power_factor_microvolt_per_K": {"300 K": -144, "600 K": -168, "900 K": -181}, "gap_of_these_bands_eV": 3.06}, "ground_state": {"method": "r²SCAN", "program": "dft", "energy_above_hull_meV_per_atom": 0, "magnetic_order": "none"}, "notes_on_the_results": {"notes": ["The bands have a gap of 3.06 eV, against a gap of 3.06 eV without spin–orbit coupling.", "The sums count the calculated bands' states within 1.2 eV of the band edges, with BoltzTraP2's limit on the Fermi function's argument (fd._FD_XMAX) set to 60. For the second set, our script finds the mean squared velocity at each energy in bins of 0.005 meV, on up to eight randomly shifted k-meshes.", "BoltzTraP2 interpolated the bands from 454 k-points that symmetry leaves distinct, and misses further points near the edges by about 2 meV. The crystal's lattice planes lie up to 14.6 Å apart, so each k-point near a band edge was put on a line of 16 across the zone, at right angles to those planes. As a check, the sums were repeated with lines of half as many, and with a Fourier series that is smoother from one line to the next, each time with other random shifts. That changes the given tables of Seebeck coefficients and conductivities by 4% or less, with a coefficient's size taken as at least 86 μV/K and at most 500."]}, "run_times": {"this_property": ["r²SCAN+SOC single point with band energies, 3 runs (30 atoms, 18 k-points): from 22 s (bands at 23 k-points) to 68 s (bands at 37 k-points) on 16 vCPUs, summing to 2.0 min.", "r²SCAN+SOC single point with band energies, 3 runs (30 atoms, 18 k-points): from 3.3 min to 14 min (both of those: bands at 142 k-points) on 16 vCPUs (Intel Xeon), summing to 21 min.", "BoltzTraP2, band interpolation and Boltzmann transport, 3 runs (30 atoms, 25 bands): from 19 s (230 irreducible k-points) to 35 s (454 irreducible k-points) on 4 vCPUs (Intel Xeon), summing to 85 s.", "Together these used 6.3 vCPU-hours."]}}